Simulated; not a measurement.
{"formula": "Rh2Zn3Ga2", "space_group": "C2/m", "property": "relaxed structure and formation energy", "method": {"name": "r²SCAN", "program": "dft", "known_error": "On alloys and other crystals with few anions or none in our tests, it missed measured formation enthalpies by 0.05 eV per atom and volumes by 1.5% on average. Its competing phases and elements may have used any of our builds. Put on one zero, their energies agreed within 0.13 meV per atom in nine of ten, but about one magnetic run in fifty ended in another state."}, "notes": ["A learned potential took the relaxation's first steps, and DFT finished it. No distortion of lower symmetry was looked for, except any that an order of spins or orbitals brings, so the crystal may be unstable against one.", "The hull is built from a list of measured and predicted phases of these elements, in the same method. Most of those were relaxed by a learned potential and then loosely by DFT, which in a few left the potential's cell as it was.", "In our tests the cohesive energies of 22 transition metals missed by 0.4 eV per atom on average, and a compound carries its elements' errors in proportion.", "The states at the Fermi level are averaged over about 0.1 eV.", "A label such as Zn1 counts that element's sites, in the structure's order.", "The formation energy is relative to fcc Rh, hcp Zn and α-Ga.", "Our list of phases has no other structure of this formula, so none was compared."], "structure": {"cell": {"a": 8.826, "b": 3.528, "c": 6.204, "beta": 94.36}, "sites": [["Rh", "4i", 0.4174, 0, 0.2812], ["Zn", "2a", 0, 0, 0], ["Zn", "4i", 0.2915, 0, 0.8636], ["Ga", "4i", 0.1339, 0, 0.4251]], "relaxed_in": "r²SCAN", "before_relaxation": {"source": "a calculated one from the Alexandria database", "space_group": "C2/m", "cell": {"a": 8.941, "b": 3.596, "c": 6.237, "beta": 94.09}, "sites": [["Rh", "4i", 0.4182, 0, 0.2806], ["Zn", "2a", 0, 0, 0], ["Zn", "4i", 0.2905, 0, 0.8625], ["Ga", "4i", 0.1346, 0, 0.4263]]}}, "values": {"formation_energy_eV_per_atom": -0.437, "energy_above_hull_meV_per_atom": 37, "cohesive_energy_eV_per_atom": 3.43, "band_gap_eV": 0.0, "states_at_fermi_level_per_eV_per_atom": 0.26, "unenhanced_sommerfeld_coefficient_mJ_per_K2_per_mol_of_atoms": 0.61, "density_g_per_cm3": 9.34, "volume_Å3_per_atom": 13.76, "magnetic_order": "none", "dimensions_of_bonding": 3, "is_polar": false, "nearest_neighbours_Å": {"Zn–Zn": 2.59, "Rh–Ga": 2.6, "Rh–Zn": 2.62}, "neighbours": {"Rh": "5 Ga (2 at 2.60, 2 at 2.70 and 1 at 2.72 Å), 6 Zn at 2.62 to 2.79 Å and 1 Rh at 2.98 Å [cuboctahedron]", "Zn1": "4 Rh at 2.62 Å, 6 Zn (4 at 2.64 and 2 at 2.77 Å) and 2 Ga at 2.81 Å [cuboctahedron]", "Zn2": "5 Zn (2 at 2.59, 2 at 2.64 and 1 at 2.77 Å), 3 Ga (2 at 2.63 and 1 at 2.96 Å) and 4 Rh (2 at 2.66, 1 at 2.74 and 1 at 2.79 Å) [cuboctahedron]", "Ga": "5 Rh (2 at 2.60, 2 at 2.70 and 1 at 2.72 Å), 3 Ga (1 at 2.61 and 2 at 2.81 Å) and 4 Zn (2 at 2.63, 1 at 2.81 and 1 at 2.96 Å) [cuboctahedron]"}, "lowest_mixture_of_other_formulas": [{"formula": "Rh3Ga5", "space_group": "P-1", "share_of_atoms": 0.457, "formation_energy_eV_per_atom": -0.633, "structure_is_from": "the Materials Project"}, {"formula": "RhZn3", "space_group": "I4/mmm", "share_of_atoms": 0.32, "formation_energy_eV_per_atom": -0.386, "structure_is_from": "Alexandria"}, {"formula": "Rh2Zn11", "space_group": "I-43m", "share_of_atoms": 0.223, "formation_energy_eV_per_atom": -0.275, "structure_is_from": "the Materials Project"}], "energy_above_that_mixture_meV_per_atom": 37}, "notes_on_the_results": {"notes": ["No lower state came from starting with parallel spins.", "Its electrons could fill whole bands, but these overlap the next by at least 1.81 eV."]}, "run_times": {"relaxation_and_ground_state": ["The learned potential PET-MAD, first guess at the structure, which DFT may not use (7 atoms): 13 s on 4 vCPUs (Intel Xeon).", "r²SCAN single point, 4 runs (7 atoms): from 5 s (320 k-points, light settings) to 8 s (320 k-points, spin-polarised, light settings) on 4 vCPUs (AMD EPYC), summing to 27 s.", "r²SCAN single point (7 atoms, 960 k-points): 10 s on 16 vCPUs (Intel Xeon).", "r²SCAN relaxation, 2 runs (7 atoms): 12 s (432 k-points, 7 steps) and 17 s (960 k-points, 5 steps) on 16 vCPUs (Intel Xeon).", "r²SCAN single point with band energies (7 atoms, 540 k-points, bands at 598 k-points): 10 s on 16 vCPUs (Intel Xeon).", "Together these used 16 vCPU-minutes."]}}